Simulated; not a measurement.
{"formula": "LiUO2(AsO4)", "space_group": "P-1", "property": "effective masses", "method": {"name": "r²SCAN without spin–orbit coupling or phonons, as the bare bands' conductivity masses, averaged over each edge's carriers at 300 K", "program": "The DFT code and BoltzTraP2 26.3.1"}, "notes": ["A carrier's mass is the harmonic mean over directions.", "The distance to the next band is the least at one k-point, among the states within 0.1 eV of the edge.", "A density-of-states mass gives the effective density of states at 300 K, and can lie under the conductivity mass where a band isn't parabolic.", "Values are capped at 50 mₑ. A heavier mass is only rough, and the interpolation's noise can make it far too light.", "In reality an actinide's 5f bands are much changed by spin–orbit coupling and by correlation, which are left out, so the figures for any edge that is made of them are only a rough guide.", "Coordinates of k are in the reciprocal axes of the conventional cell.", "The remaining notes are on the crystal's structure and ground state.", "Where empty 5f levels set the gap, that in r²SCAN can be far narrower than a hybrid functional's, and we haven't tested it against measurement.", "With spin–orbit coupling a gap in r²SCAN is usually too narrow, so it needn't be nearer the real one than the gap without."], "caution": "Some of these results are doubtful; see the notes after them.", "structure": {"cell": {"a": 5.13, "b": 10.116, "c": 11.156, "alpha": 65.22, "beta": 76.4, "gamma": 75.86}, "sites": [["Li", "2i", 0.0422, 0.4077, 0.208], ["Li", "2i", 0.0447, 0.8793, 0.267], ["U", "2i", -0.0017, 0.2212, 0.0198], ["U", "2i", 0.482, 0.2974, 0.4835], ["As", "2i", 0.432, 0.6071, 0.2301], ["As", "2i", 0.4337, 0.0837, 0.2832], ["O", "2i", 0.1573, 0.2726, 0.5878], ["O", "2i", 0.1894, 0.6826, 0.6168], ["O", "2i", 0.2157, 0.7583, 0.1514], ["O", "2i", 0.2259, 0.6192, 0.9646], ["O", "2i", 0.2275, 0.064, 0.0055], ["O", "2i", 0.2301, 0.2153, 0.1754], ["O", "2i", 0.2423, 0.9395, 0.7956], ["O", "2i", 0.2495, 0.3906, 0.8556], ["O", "2i", 0.3218, 0.4484, 0.2697], ["O", "2i", 0.3225, 0.9196, 0.3469], ["O", "2i", 0.4224, 0.1408, 0.4054], ["O", "2i", 0.4341, 0.5943, 0.3861]], "relaxed_in": "r²SCAN", "starting_structure": "a calculated one from the Materials Project"}, "values": {"electron_mass_mₑ": "over 50", "electron_masses_by_direction_mₑ": {"along a": "over 50", "at 19° from b": "over 50", "at 12° from the normal to the ab plane": "over 50"}, "electron_density_of_states_mass_mₑ": 22, "effective_density_of_conduction_states_at_300_K_per_cm3": 2.6e+21, "conduction_bottom_at": "zone-boundary point k = (0.5, 0.5, 0)", "distance_to_the_next_conduction_band_eV": 0.05, "hole_mass_mₑ": 22, "hole_masses_by_direction_mₑ": {"at 12° from a": 14, "at 6° from [1−10]": 27, "at 6° from the normal to the ab plane": 45}, "hole_density_of_states_mass_mₑ": 11, "effective_density_of_valence_states_at_300_K_per_cm3": 9.6e+20, "valence_top_at": "zone-boundary point k = (0.5, 0, 0.5)", "distance_to_the_next_valence_band_eV": 0.01}, "ground_state": {"method": "r²SCAN", "program": "dft", "energy_above_hull_meV_per_atom": 0, "magnetic_order": "none"}, "notes_on_the_results": {"notes": ["The conduction band comes within 0.02 eV of its bottom at the zone-boundary point k = (0.5, 0, 0.5) too.", "Electrons, whose edge lies at the zone-boundary point k = (0.5, 0.5, 0): 88 mₑ along a, 2800 at 19° from b and over 4800 at 12° from the normal to the ab plane, with a harmonic mean of 250. Their band comes within 0.02 eV of that edge at the zone-boundary point k = (0.5, 0, 0.5), where the gap counts as direct. Their density-of-states mass, with all bands and valleys, is 22.0 mₑ. At the edge's own wavevector, the next band lies 0.08 eV higher. Among the states within 0.1 eV of the edge, that vertical distance falls to about 0.05 eV.", "The remaining notes are on the crystal's structure and ground state.", "The ground state's band edges weren't searched for again with spin–orbit coupling, so its gap with that may be too wide."], "on_the_method": {"known_error": "We have no test on bands as narrow as its electrons' and holes', whose masses depend strongly on the functional, and whose real carriers often hop as small polarons."}}, "run_times": {"this_property": ["r²SCAN single point with band energies, 4 runs (36 atoms, 24 k-points): from 19 s (bands at 58 k-points) to 75 s (bands at 320 k-points) on 16 vCPUs (AMD EPYC), summing to 3.1 min.", "BoltzTraP2, band interpolation and Boltzmann transport (36 atoms, 20 bands, 311 irreducible k-points): 6 s on 4 vCPUs (AMD EPYC).", "Together these used 51 vCPU-minutes."]}}